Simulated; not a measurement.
{"material": "amorphous Al₂SiO₅", "defect": "F in place of O", "method": "These results are calculated by density functional theory, in the hybrid HSE06 unless a key names another functional. The film is modelled by 6 periodic cells, with no surface, which were chosen from 8 for a low energy, a wide gap and few dangling bonds. First the learned potential PET-MAD-S 1.6 quenched them from the melt at about 70 K/ps, with springs to keep hot anions from pairing. r²SCAN then aged each by keeping whichever of over 100 local disturbances lowered it, and r²SCAN+rVV10 relaxed it to zero stress. Plain r²SCAN then relaxed its atoms once more. Each site is a random O atom of a cell. The film only relaxes about the defect, and isn't melted or annealed with it, so an impurity that was there during growth may be bonded otherwise. Our plane-wave PAW DFT code relaxed each charge at fixed volume and spin, first in r²SCAN (500 eV) from distorted starts and from the neighbouring charges' structures, and then in HSE06 (450 eV) from the best of those, at the k-point (¼, ¼, ¼), with Γ too for the band edges. Spin–orbit coupling and zero-point motion are left out. Charged cells have Kumagai and Oba's correction, and vertical levels that of Gake et al., both in our own code, with the film's dielectric constants from perturbation theory in r²SCAN, at Γ in one to three of its cells.", "known_error": "In our tests, mostly on vacancies, H and main-group guests in oxides and nitrides, a site's thermodynamic level in HSE06 moved by 0.05 eV in VASP at the same structures (root mean square), by 0.2 in a cell four times as large, and by 0.2 with 60% more starts, which moved a mean of six sites by 0.1. Most hardly moved, and a few by 1 eV or more. Those starts moved HSE06's vertical levels by 0.4 eV, and formation energies in both HSE06 and r²SCAN by 0.2, apart from two sites in Si₃N₄. Where we compared them, HSE06's gaps of such cells lay from about 1.5 eV under measured ones (SiO₂ and AlN) to about 1 over (Nb₂O₅), so whether a level near an edge is in a real film's gap isn't settled.", "check_against_measurements": "In HSE06, eleven vertical levels in amorphous oxides were 0.9 eV from measured absorption, photoemission and detrapping energies (root mean square), which misses our bar of 0.6, though an absorption also has the attraction that these leave out. The error in a change was 1.2 eV, against 2.1 for predicting none. HSE06's thermodynamic levels in two silicate glasses failed against redox potentials in melts: under 80% of pairs were in order, and changes were worse than predicting none. A melt compensates each charge and these cells don't, and the errors follow the defect's charge, by about 1 eV for each unit.", "warnings": ["Some of these results are doubtful; see the notes after them."], "definitions": "A level is the Fermi level at which two relaxed charges are equal in energy, whatever barrier lies between them. A vertical level keeps the atoms of its first charge, and has no attraction between electron and hole. Each method's edges are its own highest filled and lowest empty levels of the same cell with nothing added. They can be tail states, and they and the film's own traps can lie on the miscoordinated atoms that a fast quench leaves. U is the level at which a charge gains an electron less that at which it loses one. It is given only at sites where every carrier is on or beside the defect, so its mean needn't be the difference of the mean levels. A carrier counts as spread if under about half of it lies in a sphere of 15 atoms' volume. So small a cell can't hold a shallow, hydrogen-like state. A state with no unpaired electron is spin-restricted. Each method has its own state of each charge, which is the lowest that it found, except that one with a spread carrier has to be 0.7 eV lower to count, and one with a carrier trapped elsewhere 0.5 eV. Charges that weren't tried can be lower, as the film itself can trap further carriers. A bond is any contact within 0.45 Å of the covalent radii's sum that no third atom bridges at over 80°. Formation energies have the Fermi level at the method's own valence edge, and exchange atoms with F₂ molecules and O₂ molecules. They leave out what the glass itself gained, where undoing the defect shows a gain. An atom's spin or share is that in its Voronoi cell.", "charges_tried": ["+1", "0", "−1"], "site": "5 of 6", "place_angstrom": [6.27, 0.85, 5.9], "bonds_of_the_O_that_was_there_in_r2scan": "Si at 1.58, Al at 1.70 Å", "the_host_cells_atoms_by_number_of_bonds_in_r2scan": {"Al": {"4": 16, "5": 10, "6": 2}, "O": {"2": 27, "3": 42, "4": 1}, "Si": {"4": 12, "5": 2}}, "structure_before_relaxing_made_from_the_r2scan_host": {"lattice_angstrom": [[11.009, -0.311, -0.228], [-0.307, 11.011, 0.206], [-0.23, 0.211, 10.823]], "positions_angstrom": {"Al1": [6.0, 6.7, 10.81], "Al2": [8.06, 6.81, 1.91], "Al3": [0.37, 4.8, 1.29], "Al4": [4.64, 6.06, 7.25], "Al5": [0.9, 2.07, 6.9], "Al6": [4.63, 9.27, 8.98], "Al7": [7.12, 8.75, 8.77], "Al8": [1.11, 8.43, 4.56], "Al9": [6.62, 0.71, 7.56], "Al10": [6.3, 3.85, 6.67], "Al11": [0.59, 6.85, 8.9], "Al12": [0.05, 7.91, 0.75], "Al13": [3.4, 9.08, 6.55], "Al14": [-0.31, 6.62, 5.74], "Al15": [2.68, 6.53, 0.57], "Al16": [4.84, 7.39, 2.57], "Al17": [1.22, 1.0, 9.64], "Al18": [4.71, 1.25, 10.15], "Al19": [0.21, 3.63, 4.38], "Al20": [6.1, 2.86, 4.04], "Al21": [9.0, 5.83, 9.9], "Al22": [4.12, 9.52, 1.2], "Al23": [1.09, 2.27, 1.63], "Al24": [0.47, 10.27, 6.88], "Al25": [3.29, 3.5, 5.77], "Al26": [4.14, 1.19, 2.29], "Al27": [9.71, 8.65, 3.17], "Al28": [2.98, 5.96, 4.7], "O29": [5.08, 4.39, 8.02], "O30": [6.64, 10.28, 4.28], "O31": [3.37, 5.22, 1.55], "O32": [9.57, 10.31, 3.63], "O33": [1.33, 3.64, 0.29], "O34": [3.64, 7.84, 1.3], "O35": [0.73, 3.86, 2.71], "O36": [11.27, 4.82, 8.83], "O37": [3.42, 10.2, 7.92], "O38": [9.53, 7.81, 12.54], "O39": [-0.74, 7.38, 10.05], "O40": [7.59, 7.9, 7.38], "O41": [7.44, 3.87, 5.0], "O42": [5.1, 1.23, 8.37], "O43": [0.92, 9.38, 3.14], "O44": [0.21, 7.14, 7.27], "O45": [4.15, 7.03, 4.07], "O46": [3.03, 1.08, 9.53], "O47": [4.92, 1.11, 3.83], "O48": [6.05, 10.01, 8.21], "O49": [10.23, 1.93, 3.92], "O50": [1.41, 6.71, 4.77], "O51": [5.23, 3.67, 2.74], "O52": [3.39, 5.31, 6.29], "O53": [10.36, 1.86, 0.96], "O54": [8.44, 0.55, 7.99], "O55": [6.32, 5.76, 6.58], "O56": [4.77, 2.99, 10.34], "O57": [8.71, 6.09, 5.76], "O58": [4.83, 5.66, 10.19], "O59": [2.82, 4.45, 9.2], "O60": [7.4, 10.8, 1.78], "O61": [1.57, 0.4, 7.8], "O62": [1.4, 3.33, 5.67], "O63": [1.69, 9.21, 6.05], "O64": [8.33, 5.56, 3.1], "O65": [8.27, 5.51, 8.35], "O66": [9.5, 4.51, 11.1], "O67": [4.2, 7.79, 7.51], "O68": [3.07, 4.32, 4.02], "O69": [7.25, 2.01, 3.01], "O70": [2.05, 7.24, 9.79], "O71": [1.07, 2.61, 8.75], "O72": [1.05, 0.82, 2.86], "O73": [1.0, 6.44, 1.28], "O74": [7.39, 2.65, 7.45], "O75": [1.58, 0.84, 0.61], "O76": [9.24, 2.78, 9.27], "O77": [4.27, 9.83, 5.28], "O78": [5.08, 3.29, 5.51], "O79": [5.79, 8.08, 9.75], "O80": [0.28, 11.6, 5.72], "O81": [7.87, 8.38, 2.93], "O82": [10.21, 4.68, 4.69], "O83": [-0.73, 11.54, 9.81], "O84": [3.08, 2.0, 6.83], "O85": [10.14, 2.19, 6.81], "O86": [8.45, 9.37, 9.63], "O87": [7.81, 2.2, 0.4], "O88": [6.2, 6.7, 1.74], "O89": [7.98, 6.28, 0.12], "O90": [10.38, 7.8, 4.56], "O91": [9.98, 9.68, 7.44], "O92": [5.42, 9.14, 2.36], "O93": [0.95, 9.41, 0.73], "O94": [3.01, 2.53, 2.1], "O95": [3.02, 10.62, 2.09], "O96": [5.51, 1.0, 1.14], "O97": [4.38, 10.29, 10.47], "Si98": [3.69, 4.0, 2.53], "Si99": [7.77, 6.37, 7.09], "Si100": [7.14, 1.33, 1.6], "Si101": [8.93, 2.17, 7.82], "Si102": [6.91, 9.68, 2.84], "Si103": [8.55, 4.94, 4.53], "Si104": [4.4, 4.27, 9.52], "Si105": [9.3, 10.37, 8.72], "Si106": [1.29, 10.52, 1.91], "Si107": [3.41, 0.83, 7.93], "Si108": [1.3, 4.02, 9.49], "Si109": [9.34, 2.64, 0.05], "Si110": [5.34, 10.96, 4.97], "Si111": [10.85, 0.48, 3.82], "F112": [6.27, 0.85, 5.9]}}, "gap_in_hse06_ev": 5.68, "gap_in_r2scan_ev": 4.56, "levels": [{"charges": "+1/0", "above_valence_edge_in_hse06_ev": 5.21, "below_conduction_edge_in_hse06_ev": 0.47, "above_valence_edge_in_r2scan_ev": 4.72, "notes_on_hse06": ["Here a carrier lies mainly on the film's atoms beyond the defect's first neighbours at charge 0, in a trap that the film has anyway or that the defect made."]}, {"charges": "0/−1", "above_valence_edge_in_hse06_ev": 3.48, "below_conduction_edge_in_hse06_ev": 2.21, "above_valence_edge_in_r2scan_ev": 2.28, "notes_on_hse06": ["Here a carrier lies mainly on the film's atoms beyond the defect's first neighbours at charge 0, in a trap that the film has anyway or that the defect made."]}, {"charges": "+1/−1", "above_valence_edge_in_hse06_ev": 4.34, "below_conduction_edge_in_hse06_ev": 1.34, "above_valence_edge_in_r2scan_ev": 3.5}], "gained_by_the_glass_itself_in_hse06_ev": 0.02, "states_in_hse06": [{"charge": "+1", "unpaired_electrons": 0, "lowest_of_the_charges_tried_at_fermi_levels": "below 4.34 eV", "formation_energy_in_hse06_ev": -3.2, "formation_energy_in_r2scan_ev": -2.37, "correction_included_in_hse06_ev": 0.26, "bonds_of_the_added_F": "Si at 1.67, Al at 1.80 Å", "unpaired_electrons_tried_in_either_method": [0], "starts": {"HSE06": 2, "r²SCAN": 8}, "largest_force_ev_per_angstrom": 0.009, "relaxed_positions_of_atoms_that_moved_over_0.15_angstrom": {"Al1": [6.0, 6.65, 10.67], "Al4": [4.65, 6.02, 7.52], "Al13": [3.33, 9.0, 6.65], "Al20": [6.2, 3.17, 3.93], "O29": [4.95, 3.99, 7.85], "O47": [4.7, 0.88, 3.86], "O51": [5.25, 3.81, 2.65], "O55": [6.31, 5.66, 6.77], "O58": [5.05, 5.68, 9.55], "O65": [8.38, 5.4, 8.31], "O69": [7.12, 1.98, 3.09], "O74": [7.36, 2.49, 7.3], "O76": [9.09, 2.74, 9.26], "O77": [4.27, 9.58, 5.36], "O78": [5.14, 3.22, 5.38], "O88": [6.17, 6.65, 1.59], "Si104": [4.44, 4.14, 9.37], "Si110": [5.17, 10.76, 4.87], "F112": [6.06, 0.63, 5.94]}}, {"charge": "0", "unpaired_electrons": 1, "carriers": "some trapped elsewhere in the film", "formation_energy_in_hse06_ev": 2.01, "formation_energy_in_r2scan_ev": 2.35, "bonds_of_the_added_F": "Si at 1.67, Al at 1.79 Å", "atoms_with_most_spin": [{"atom": "Al13", "spin": 0.27, "from_the_added_atom_angstrom": 3.9, "bonds": "O at 1.72, O at 1.81, O at 1.84, O at 1.88 Å"}, {"atom": "Al8", "spin": 0.16, "from_the_added_atom_angstrom": 5.9, "bonds": "O at 1.77, O at 1.80, O at 1.80, O at 1.84 Å"}, {"atom": "Al28", "spin": 0.12, "from_the_added_atom_angstrom": 6.3, "bonds": "O at 1.71, O at 1.77, O at 1.79, O at 1.86 Å"}], "other_minima": [{"uncorrected_energy_over_this_in_hse06_ev": 0.51, "unpaired_electrons": 1, "carriers": "on or beside the defect"}], "unpaired_electrons_tried_in_either_method": [1], "starts": {"HSE06": 2, "r²SCAN": 14}, "largest_force_ev_per_angstrom": 0.037, "relaxed_positions_of_atoms_that_moved_over_0.15_angstrom": {"Al1": [6.04, 6.66, 10.64], "Al4": [4.64, 6.04, 7.54], "Al13": [3.29, 8.87, 6.52], "Al20": [6.17, 3.14, 3.94], "Al28": [3.09, 6.12, 4.81], "O29": [4.95, 3.98, 7.87], "O40": [7.6, 7.82, 7.52], "O45": [4.41, 6.8, 3.97], "O47": [4.77, 0.92, 3.84], "O55": [6.31, 5.67, 6.81], "O58": [5.07, 5.67, 9.58], "O65": [8.42, 5.41, 8.3], "O67": [4.2, 7.8, 7.7], "O74": [7.36, 2.53, 7.32], "O77": [4.34, 9.68, 5.42], "O88": [6.22, 6.66, 1.56], "Si104": [4.44, 4.14, 9.39], "Si110": [5.24, 10.81, 4.87], "F112": [6.2, 0.7, 5.9]}}, {"charge": "−1", "unpaired_electrons": 0, "carriers": "on or beside the defect", "lowest_of_the_charges_tried_at_fermi_levels": "above 4.34 eV", "formation_energy_in_hse06_ev": 5.48, "formation_energy_in_r2scan_ev": 4.63, "correction_included_in_hse06_ev": 0.11, "bonds_of_the_added_F": "Al at 1.76, Si at 1.76 Å", "shortest_new_or_shortened_unbridged_contacts_between_the_films_cations": ["Al13–Si110 at 2.54 Å"], "other_minima": [{"uncorrected_energy_over_this_in_hse06_ev": 1.42, "unpaired_electrons": 0, "carriers": "some trapped elsewhere in the film"}], "unpaired_electrons_tried_in_either_method": [0, 2], "starts": {"HSE06": 2, "r²SCAN": 27}, "largest_force_ev_per_angstrom": 0.02, "relaxed_positions_of_atoms_that_moved_over_0.15_angstrom": {"Al1": [6.13, 6.71, 10.7], "Al8": [1.39, 8.36, 4.57], "Al13": [3.42, 9.07, 6.28], "Al14": [-0.14, 6.59, 5.65], "Al16": [4.98, 7.28, 2.51], "Al20": [6.14, 3.16, 4.02], "Al27": [9.89, 8.67, 3.22], "Al28": [3.14, 6.21, 4.66], "O30": [6.46, 10.08, 4.48], "O31": [3.27, 5.11, 1.47], "O41": [7.43, 4.03, 4.97], "O44": [0.32, 7.0, 7.24], "O45": [4.66, 6.28, 3.79], "O47": [4.67, 0.76, 3.92], "O50": [1.36, 6.49, 4.63], "O60": [7.36, 10.82, 2.01], "O63": [1.61, 9.35, 6.09], "O69": [7.09, 1.96, 3.19], "O76": [9.04, 2.79, 9.33], "O77": [3.19, 8.08, 4.79], "O87": [7.8, 2.22, 0.61], "O88": [6.36, 6.81, 1.58], "O89": [8.1, 6.3, 0.02], "O90": [10.53, 7.79, 4.57], "Si100": [7.06, 1.32, 1.74], "Si102": [6.9, 9.63, 3.01], "Si110": [5.02, 10.63, 5.08]}}], "notes_on_the_results": {"warnings": ["HSE06 often shares a hole between two O in silica, as at five of our six sites of Al there, where spin resonance finds it on one."]}}